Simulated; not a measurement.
{"material": "amorphous Hf₆₀Al₂₁Zr₁₁Si₈ oxide", "family": "amorphous high-κ oxides", "design": {"base": "Hf", "second": "Si", "second_percent": 8, "third": "Zr", "third_percent": 11, "fourth": "Al", "fourth_percent": 21, "nitrogen": 0}, "nominal_atomic_percent": {"Al": 7.25, "Hf": 20.73, "O": 65.46, "Si": 2.76, "Zr": 3.8}, "method": "One cell of this glass, which learned potentials quenched from the melt and DFT then relaxed. One cell's values scatter about the glass's. Springs kept the hot anions from pairing. So fast a quench leaves more disorder than a real glass has, and the composition may really crystallise or unmix. VASP then calculated the cells in r²SCAN+rVV10 at one k-point, without spin. A cell counts as relaxed if no force is over 0.15 eV/Å. A learned potential proposes how the ions follow a strain or a field, and directions in which it slides are pinned. That can leave one cell's modulus a fifth too high. The moduli are Voigt's averages, an upper bound. Neighbours are counted within 1.32 times the cation's usual distance to its three nearest anions, and their means are over the cations. The mean bond length averages each kind of bond's median. The formation energy is from the elements' crystals and molecules, whose runs had their own cutoff and k-meshes, with no correction. The electrons' responses are plain r²SCAN's. The spectrum is of independent electrons on a finer mesh, with the empty bands raised by HSE06's shift. Tauc's line is fitted where α is 30,000 to 200,000 per cm, and no gap is given where it ends well below the cells' lowest transitions. The index is at 633 nm, from ε∞ in a finite field, with that spectrum's dispersion.", "check_against_measurements": {"summary": "Against measurements on dense films and bulk glasses of oxides and oxynitrides, this method's mean error, and its root-mean-square error in a change, were: density 1% low and 5% (45 cases); Young's modulus 18% low and 21% (29 cases); index 1% high and 3% (34 cases); dielectric constant κ 3% low and 37% (76 cases); Tauc gap 13% low and 23% (31 cases, and 1 with no value). Over amorphous materials of all sorts, they were 1% high and 2% for 50 bond lengths, and 1% high and 13% for 53 coordination numbers. No formation energy or thermal conductivity was compared.", "properties": {"density": {"bar": "met", "least_change_taken_as_resolved": "12%"}, "Young's modulus": {"bar": "missed, with an error in a change of 21% (23% among films), against a bar of 11% and 64% for predicting no change", "least_change_taken_as_resolved": "26%"}, "refractive index": {"bar": "missed, with an error in a change of 4.1% among films, against a bar of 3.5% and 19% for predicting no change", "least_change_taken_as_resolved": "7%"}, "dielectric constant κ": {"bar": "missed, with an error in a change of 37% (45% among films), against a bar of 15% and 90% for predicting no change", "least_change_taken_as_resolved": "57%"}, "Tauc gap": {"bar": "missed, with an error in a change of 23%, against a bar of 9% and 39% for predicting no change", "least_change_taken_as_resolved": "26%"}, "mean bond length": {"bar": "missed, with an error in a change of 2.7% among films, against a bar of 2% and 22% for predicting no change", "least_change_taken_as_resolved": "4%"}, "mean coordination number": {"bar": "missed, with an error in a change of 13% (15% among films), against a bar of 10% and 69% for predicting no change", "least_change_taken_as_resolved": "17%"}}}, "atoms_in_the_cell": {"Al": 8, "Hf": 21, "O": 66, "Si": 2, "Zr": 4}, "density_g_per_cm3": 7.39, "youngs_modulus_gpa": 138.43, "mean_coordination": 5.714, "mean_bond_length_angstrom": 2.029, "formation_energy_ev_per_atom": -3.568, "static_dielectric_constant": 14.714, "refractive_index": 1.99, "tauc_gap_ev": 5.678, "bulk_modulus_gpa": 135.773, "shear_modulus_gpa": 52.038, "electronic_dielectric_constant": 3.857, "hse06_gap_between_levels_at_gamma_ev": 5.502, "failures": [], "structure_from_the_learned_potential": {"cubic_cell_side_angstrom": 10.715, "positions_angstrom": {"Al": [[3.764, 6.329, 1.107], [0.138, 1.04, 10.21], [10.297, 4.93, 5.05], [4.883, 0.448, 1.138], [6.602, 3.012, 7.495], [5.155, 10.16, 3.999], [0.147, 1.291, 7.312], [4.234, 10.14, 9.318]], "Hf": [[6.731, 5.826, 4.803], [9.707, 9.075, 0.306], [7.593, 0.168, 9.322], [0.044, 10.611, 4.315], [2.93, 1.818, 3.054], [6.346, 8.093, 10.521], [2.497, 9.283, 0.832], [1.533, 6.063, 3.072], [8.298, 3.388, 10.295], [9.958, 2.912, 2.222], [3.308, 7.28, 8.374], [7.756, 0.506, 1.995], [10.111, 6.013, 0.074], [5.088, 4.878, 9.113], [7.097, 5.526, 1.622], [6.309, 8.775, 7.041], [0.275, 8.679, 7.834], [9.382, 8.016, 3.319], [3.258, 2.066, 8.661], [1.86, 3.765, 0.347], [7.896, 0.491, 5.515]], "O": [[4.017, 0.261, 7.705], [5.393, 7.296, 4.436], [7.027, 7.05, 6.526], [0.629, 5.096, 1.456], [2.135, 3.866, 7.395], [1.781, 0.905, 4.431], [2.608, 7.523, 1.815], [9.846, 3.642, 3.965], [10.595, 0.063, 8.59], [4.024, 5.644, 7.464], [7.776, 6.705, 3.232], [1.436, 4.694, 4.606], [10.301, 7.489, 1.521], [10.467, 2.824, 8.053], [9.416, 7.765, 7.263], [6.255, 9.81, 5.34], [10.257, 2.735, 0.08], [1.408, 2.577, 1.993], [5.868, 9.59, 8.913], [4.932, 3.054, 8.012], [10.642, 7.771, 9.729], [5.468, 6.737, 1.208], [3.581, 3.706, 9.998], [10.496, 6.462, 4.083], [8.051, 2.434, 1.414], [6.535, 0.481, 0.289], [1.597, 7.257, 7.546], [3.583, 3.226, 4.361], [5.862, 10.234, 2.437], [9.038, 5.068, 9.306], [8.92, 9.604, 4.596], [7.966, 6.924, 0.361], [9.781, 0.963, 2.83], [8.473, 9.3, 1.901], [4.563, 9.278, 0.317], [2.75, 9.092, 9.363], [6.532, 4.38, 3.229], [1.086, 9.715, 6.172], [5.33, 4.497, 5.458], [2.927, 6.618, 4.788], [9.12, 0.415, 10.694], [5.69, 7.055, 9.0], [3.041, 4.941, 1.885], [7.592, 2.171, 8.771], [6.484, 4.393, 10.647], [7.693, 10.317, 7.337], [0.873, 4.857, 9.517], [0.485, 9.025, 3.321], [4.11, 0.938, 10.189], [9.822, 1.033, 5.911], [1.907, 1.384, 7.128], [3.646, 9.218, 4.392], [8.918, 4.696, 1.217], [4.227, 8.299, 6.663], [7.166, 1.285, 3.775], [4.381, 0.9, 4.655], [10.567, 5.118, 6.909], [0.741, 10.214, 0.403], [6.875, 4.689, 7.922], [8.107, 8.973, 9.744], [4.804, 2.025, 2.242], [6.797, 2.203, 5.993], [1.676, 1.96, 9.93], [8.508, 5.185, 5.587], [3.489, 6.261, 10.093], [3.174, 0.06, 1.919]], "Si": [[4.015, 7.784, 5.044], [0.641, 4.179, 8.004]], "Zr": [[3.176, 4.661, 5.76], [8.582, 5.932, 7.458], [5.653, 2.77, 4.174], [2.887, 0.006, 6.0]]}}, "structure_relaxed_by_dft": {"cubic_cell_side_angstrom": 10.693, "positions_angstrom": {"Al": [[3.763, 6.321, 1.117], [0.138, 1.042, 10.191], [10.277, 4.91, 5.047], [4.863, 0.472, 1.137], [6.584, 3.016, 7.465], [5.149, 10.134, 3.983], [0.146, 1.288, 7.291], [4.206, 10.12, 9.303]], "Hf": [[6.72, 5.812, 4.797], [9.689, 9.057, 0.289], [7.568, 0.172, 9.289], [0.048, 10.592, 4.293], [2.919, 1.831, 3.051], [6.337, 8.098, 10.521], [2.488, 9.27, 0.852], [1.515, 6.071, 3.073], [8.271, 3.381, 10.259], [9.94, 2.925, 2.208], [3.303, 7.266, 8.359], [7.741, 0.505, 1.981], [10.086, 6.002, 0.087], [5.083, 4.871, 9.1], [7.083, 5.518, 1.623], [6.3, 8.749, 7.044], [0.296, 8.663, 7.808], [9.356, 8.001, 3.304], [3.243, 2.07, 8.635], [1.86, 3.765, 0.349], [7.874, 0.476, 5.503]], "O": [[4.009, 0.261, 7.692], [5.381, 7.274, 4.422], [7.013, 7.025, 6.511], [0.609, 5.064, 1.476], [2.136, 3.847, 7.404], [1.775, 0.911, 4.419], [2.608, 7.506, 1.819], [9.83, 3.613, 3.973], [10.586, 0.053, 8.567], [4.021, 5.635, 7.452], [7.764, 6.688, 3.231], [1.429, 4.687, 4.606], [10.301, 7.475, 1.521], [10.431, 2.813, 8.04], [9.406, 7.762, 7.232], [6.233, 9.778, 5.334], [10.231, 2.729, 0.074], [1.401, 2.567, 1.983], [5.844, 9.583, 8.899], [4.918, 3.051, 7.984], [10.625, 7.758, 9.704], [5.464, 6.739, 1.214], [3.579, 3.698, 9.977], [10.456, 6.44, 4.075], [8.029, 2.426, 1.398], [6.512, 0.475, 0.279], [1.594, 7.218, 7.516], [3.583, 3.225, 4.358], [5.844, 10.205, 2.414], [9.02, 5.062, 9.292], [8.897, 9.582, 4.562], [7.97, 6.915, 0.368], [9.764, 0.956, 2.804], [8.45, 9.269, 1.877], [4.528, 9.245, 0.31], [2.719, 9.071, 9.333], [6.524, 4.371, 3.22], [1.092, 9.688, 6.15], [5.34, 4.477, 5.466], [2.918, 6.602, 4.78], [9.1, 0.412, 10.65], [5.687, 7.061, 8.982], [3.033, 4.931, 1.885], [7.555, 2.165, 8.743], [6.468, 4.389, 10.629], [7.684, 10.28, 7.32], [0.868, 4.85, 9.506], [0.503, 8.988, 3.317], [4.076, 0.933, 10.182], [9.804, 1.012, 5.895], [1.901, 1.383, 7.1], [3.636, 9.203, 4.374], [8.894, 4.675, 1.21], [4.213, 8.284, 6.65], [7.149, 1.264, 3.761], [4.381, 0.9, 4.64], [10.545, 5.109, 6.901], [0.741, 10.21, 0.41], [6.868, 4.681, 7.914], [8.085, 8.95, 9.711], [4.798, 2.029, 2.231], [6.792, 2.189, 5.978], [1.666, 1.972, 9.904], [8.491, 5.162, 5.581], [3.501, 6.242, 10.078], [3.166, 0.063, 1.939]], "Si": [[4.004, 7.771, 5.031], [0.635, 4.167, 7.997]], "Zr": [[3.174, 4.65, 5.758], [8.573, 5.927, 7.447], [5.652, 2.762, 4.171], [2.893, 0.007, 5.979]]}}, "run_times": ["melt and quench on the learned potential PET-MAD-S 1.6 (with VASP's single points, to correct its pressure), 6 runs (96 to 104 atoms): 3,446 to 7,053 s each on 4 vCPUs (AMD EPYC, Intel Xeon).", "r²SCAN+rVV10 relaxation in VASP, 6 runs (96 to 104 atoms): 169 to 695 s each on 16 vCPUs (AMD EPYC, Intel Xeon).", "r²SCAN response to a field in VASP, 4 runs (99 to 104 atoms): 874 to 2,606 s each on 16 vCPUs (AMD EPYC, Intel Xeon).", "r²SCAN+rVV10 force constants in VASP, 4 runs (99 to 104 atoms): 336 to 1,001 s each on 16 vCPUs (AMD EPYC).", "r²SCAN+rVV10 elastic constants in VASP, 6 runs (96 to 104 atoms): 521 to 1,987 s each on 16 vCPUs (AMD EPYC, Intel Xeon).", "HSE06 levels in VASP, 4 runs (99 to 104 atoms): 84 to 250 s each on 16 vCPUs (AMD EPYC, Intel Xeon).", "r²SCAN optical spectrum in VASP, 4 runs (99 to 104 atoms): 294 to 745 s each on 16 vCPUs (AMD EPYC)."]}